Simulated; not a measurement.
{"formula": "Rb2Mg2S3", "space_group": "C2/m", "property": "band gap", "method": {"name": "HSE06, without phonons or spin–orbit coupling, but for the values that name the coupling", "program": "dft", "known_error": "In our tests on 150 semiconductors to which it gave 1 to 4 eV, HSE06 missed the measured gap by 0.3 eV on average, and was up to about 1 eV too narrow in ionic ones."}, "notes": ["Coordinates of k are in the reciprocal axes of the conventional cell."], "values": {"band_gap_eV": 3.39, "gap_type": "indirect", "valence_top_at": "zone-boundary point k = (1, 0, −0.5)", "conduction_bottom_at": "Γ", "least_direct_gap_eV": 3.44, "least_direct_gap_at": "Γ", "band_gap_with_spin_orbit_eV": 3.38}, "structure": {"cell": {"a": 13.656, "b": 4.108, "c": 8.117, "beta": 123.34}, "sites": [["Rb", "4i", 0.4353, 0, 0.6491], ["Mg", "4i", 0.1921, 0, 0.071], ["S", "2a", 0, 0, 0], ["S", "4i", 0.1923, 0, 0.7621]], "relaxed_in": "r²SCAN+rVV10", "starting_structure": "a calculated one from the Alexandria database"}, "ground_state": {"method": "r²SCAN+rVV10", "program": "dft", "energy_above_hull_meV_per_atom": 12, "band_gap_eV": 2.83, "magnetic_order": "none"}, "notes_on_the_results": {"notes": ["The gap with spin–orbit coupling is HSE06's, less the 0.01 eV that the coupling takes from the gap in r²SCAN on this structure."]}, "run_times": {"this_property": ["HSE06 single point with band energies (7 atoms, 54 k-points, bands at 3 k-points): 6 s on 16 vCPUs (AMD EPYC 9R45).", "r²SCAN single point, 2 runs (7 atoms): 3 s (48 k-points) and 5 s (225 k-points) on 4 vCPUs (AMD EPYC).", "r²SCAN single point with band energies, 2 runs (7 atoms, 48 k-points): 11 s (bands at 21 k-points) and 22 s (bands at 106 k-points) on 4 vCPUs (Intel Xeon).", "r²SCAN+SOC single point with band energies (7 atoms, 48 k-points, with a search for the band edges over many further k-points): 9 s on 16 vCPUs (Intel Xeon).", "Together these used 6.7 vCPU-minutes.", "Of these, the runs added for a study of the band edges with spin–orbit coupling (methods run: r²SCAN, r²SCAN+SOC) used 5.1 vCPU-minutes.", "A calculation may also rest on runs that weren't added for it."]}}